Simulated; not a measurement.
{"material": "amorphous Si₆₄N₃₆ at 2.818 g/cm³", "family": "covalent amorphous films", "design": {"base": "Si", "second": "N", "second_percent": 36, "third": null, "third_percent": 0, "fourth": null, "fourth_percent": 0, "packing": 105}, "nominal_atomic_percent": {"N": 36.0, "Si": 64.0}, "method": "One cell of this glass, which learned potentials quenched from the melt and DFT then relaxed. One cell's values scatter about the glass's. Springs hindered gas molecules from forming while it was hot, and where there is Si they also hinder any O from bonding to C or H. The density is an input. So fast a quench leaves far more dangling bonds than a real film has, and the composition may really crystallise or unmix. VASP then calculated the cells in r²SCAN+rVV10 at one k-point, without spin. A learned potential proposes how the ions follow a strain or a field, and directions in which it slides are pinned. That can leave one cell's modulus a fifth too high. The moduli are Voigt's averages, an upper bound. Neighbours are counted within 0.4 Å of the sum of their covalent radii but not across four-membered rings, and their means are over the atoms other than hydrogen. The mean bond length averages each kind of bond's median, and leaves out bonds to hydrogen. The formation energy is from the elements' crystals and molecules, with no correction. The electrons' responses are plain r²SCAN's. The spectrum is of independent electrons on a finer mesh, with the empty bands raised by HSE06's shift. The index is at 633 nm, from ε∞ in a finite field, with that spectrum's dispersion.", "check_against_measurements": {"summary": "Against measurements on deposited films, at their measured densities, this method's mean error, and its root-mean-square error in a change, were: Young's modulus 15% high and 31% (9 cases, and 4 with no value); index 31% high and 76% (10 cases, and 7 with no value); dielectric constant κ 4% low and 23% (13 cases, and 1 with no value). Over amorphous materials of all sorts, they were 1% high and 2% for 50 bond lengths, and 1% high and 13% for 53 coordination numbers. The index did no better than predicting no change. No formation energy or thermal conductivity was compared.", "properties": {"Young's modulus": {"bar": "missed, with an error in a change of 31%, against a bar of 22% and 143% for predicting no change", "least_change_taken_as_resolved": "37%"}, "dielectric constant κ": {"bar": "missed, with an error in a change of 23%, against a bar of 15% and 40% for predicting no change", "least_change_taken_as_resolved": "27%"}, "mean bond length": {"bar": "missed, with an error in a change of 2.7% among films, against a bar of 2% and 22% for predicting no change", "least_change_taken_as_resolved": "4%"}, "mean coordination number": {"bar": "missed, with an error in a change of 13% (15% among films), against a bar of 10% and 69% for predicting no change", "least_change_taken_as_resolved": "17%"}}, "failed": {"refractive index": "an error in a change of 76%, against a bar of 3.5% and 18% for predicting no change"}}, "atoms_in_the_cell": {"N": 36, "Si": 64}, "density_g_per_cm3": 2.818, "youngs_modulus_gpa": 175.638, "mean_coordination": 3.66, "mean_bond_length_angstrom": 1.997, "formation_energy_ev_per_atom": -0.522, "pressure_gpa": 0.211, "bulk_modulus_gpa": 129.342, "shear_modulus_gpa": 68.949, "hse06_gap_between_levels_at_gamma_ev": 0.762, "failures": ["It gave no response to a field. Its ε∞ was very uneven or far too large, as a level in the gap can make it, and is left out."], "structure_from_the_learned_potential": {"cubic_cell_side_angstrom": 11.069, "positions_angstrom": {"N": [[10.151, 5.621, 7.166], [3.768, 1.86, 1.466], [1.964, 2.763, 10.573], [4.451, 4.831, 8.175], [3.018, 0.193, 10.386], [8.369, 4.429, 1.158], [7.249, 5.323, 7.424], [0.032, 4.57, 0.511], [1.922, 5.221, 6.946], [6.967, 1.46, 9.773], [7.388, 0.265, 7.267], [4.605, 2.657, 9.976], [3.107, 7.435, 8.428], [1.692, 3.459, 2.316], [9.219, 5.057, 9.67], [0.447, 0.181, 0.401], [8.681, 2.685, 7.943], [5.769, 2.495, 7.345], [7.623, 6.982, 0.076], [5.579, 11.026, 0.673], [2.974, 9.99, 1.702], [6.585, 4.48, 10.046], [4.24, 8.745, 10.577], [6.399, 2.545, 1.219], [2.871, 2.403, 7.898], [8.536, 11.05, 0.546], [0.979, 9.248, 9.321], [0.714, 6.291, 9.307], [0.231, 3.605, 8.55], [5.849, 7.135, 9.035], [9.705, 2.413, 10.599], [7.055, 9.609, 9.697], [0.817, 0.92, 8.859], [8.572, 7.449, 8.659], [5.114, 9.57, 7.772], [9.938, 2.099, 1.934]], "Si": [[1.65, 3.983, 0.664], [1.164, 0.576, 5.218], [4.308, 10.318, 6.358], [3.394, 6.025, 7.446], [10.708, 5.977, 10.634], [3.483, 5.432, 0.821], [5.161, 5.332, 2.452], [0.539, 5.195, 7.959], [6.846, 9.864, 7.94], [4.562, 8.292, 8.896], [10.519, 9.892, 4.935], [10.76, 9.594, 2.628], [9.704, 3.297, 9.177], [6.192, 2.824, 10.581], [1.239, 4.824, 3.346], [7.591, 7.797, 1.64], [2.004, 6.847, 2.291], [0.747, 8.223, 5.883], [3.348, 8.703, 2.882], [7.047, 11.043, 10.709], [1.328, 10.843, 10.021], [2.514, 1.975, 2.677], [4.031, 10.25, 0.305], [9.661, 2.019, 6.636], [5.981, 5.444, 8.65], [11.058, 9.297, 7.818], [3.118, 7.537, 0.166], [10.973, 7.532, 1.476], [1.469, 2.488, 8.954], [7.0, 3.894, 2.165], [9.8, 3.473, 0.918], [8.747, 8.081, 5.118], [2.925, 8.828, 5.179], [7.279, 7.88, 9.721], [9.409, 1.967, 3.586], [7.802, 3.565, 4.366], [5.353, 1.272, 1.864], [10.314, 6.378, 5.606], [5.831, 2.535, 5.536], [7.826, 0.11, 3.799], [8.79, 8.655, 7.415], [4.761, 4.776, 4.719], [0.122, 0.443, 7.345], [4.285, 6.96, 5.576], [7.195, 1.755, 8.099], [8.569, 9.952, 1.926], [1.972, 4.232, 5.455], [3.508, 2.574, 4.794], [7.872, 5.293, 10.858], [6.959, 5.345, 5.67], [8.614, 0.091, 5.972], [8.76, 5.861, 8.101], [9.274, 6.907, 2.978], [5.58, 0.539, 4.236], [0.074, 2.683, 5.061], [1.727, 7.689, 9.489], [6.454, 7.532, 4.934], [1.427, 10.965, 1.907], [4.398, 3.089, 8.307], [2.952, 1.185, 6.603], [9.945, 1.005, 0.524], [10.045, 4.894, 3.885], [3.381, 1.842, 10.853], [5.567, 7.627, 2.773]]}}, "structure_relaxed_by_dft": {"cubic_cell_side_angstrom": 11.069, "positions_angstrom": {"N": [[10.15, 5.614, 7.148], [3.775, 1.864, 1.489], [1.963, 2.767, 10.58], [4.434, 4.844, 8.204], [3.021, 0.202, 10.398], [8.375, 4.417, 1.154], [7.233, 5.347, 7.412], [0.036, 4.582, 0.494], [1.932, 5.206, 6.912], [6.959, 1.482, 9.811], [7.322, 0.301, 7.331], [4.605, 2.672, 10.0], [3.109, 7.434, 8.412], [1.68, 3.462, 2.315], [9.234, 5.073, 9.663], [0.458, 0.203, 0.391], [8.654, 2.714, 7.962], [5.751, 2.526, 7.362], [7.635, 6.98, 0.071], [5.576, 11.028, 0.687], [2.979, 9.992, 1.703], [6.588, 4.49, 10.051], [4.216, 8.752, 10.565], [6.401, 2.545, 1.257], [2.87, 2.404, 7.918], [8.538, 11.054, 0.549], [1.007, 9.252, 9.298], [0.733, 6.278, 9.272], [0.233, 3.609, 8.548], [5.845, 7.147, 9.048], [9.733, 2.422, 10.602], [7.028, 9.618, 9.733], [0.814, 0.918, 8.851], [8.561, 7.469, 8.643], [5.082, 9.573, 7.772], [9.914, 2.081, 1.944]], "Si": [[1.645, 3.988, 0.666], [1.154, 0.568, 5.28], [4.26, 10.323, 6.365], [3.407, 6.027, 7.427], [10.707, 5.961, 10.575], [3.483, 5.43, 0.833], [5.191, 5.343, 2.435], [0.546, 5.184, 7.929], [6.806, 9.888, 7.986], [4.552, 8.293, 8.891], [10.513, 9.831, 4.868], [10.811, 9.529, 2.582], [9.708, 3.303, 9.176], [6.19, 2.84, 10.612], [1.24, 4.832, 3.35], [7.607, 7.801, 1.635], [1.971, 6.831, 2.225], [0.766, 8.207, 5.86], [3.325, 8.673, 2.846], [7.039, 11.055, 10.736], [1.335, 10.851, 10.016], [2.495, 1.968, 2.68], [4.032, 10.252, 0.307], [9.591, 2.024, 6.634], [5.973, 5.458, 8.658], [11.047, 9.291, 7.809], [3.125, 7.526, 0.152], [10.973, 7.562, 1.325], [1.461, 2.484, 8.961], [7.029, 3.891, 2.189], [9.817, 3.47, 0.937], [8.794, 8.118, 5.145], [2.937, 8.782, 5.158], [7.283, 7.89, 9.719], [9.388, 1.875, 3.6], [7.859, 3.527, 4.393], [5.359, 1.261, 1.887], [10.311, 6.402, 5.591], [5.854, 2.508, 5.54], [7.884, 11.02, 3.888], [8.78, 8.734, 7.415], [4.734, 4.768, 4.683], [0.045, 0.441, 7.368], [4.343, 6.957, 5.584], [7.164, 1.791, 8.135], [8.605, 9.934, 1.917], [1.92, 4.193, 5.447], [3.518, 2.618, 4.788], [7.881, 5.293, 10.86], [6.915, 5.312, 5.65], [8.604, 0.022, 6.096], [8.759, 5.886, 8.074], [9.357, 6.979, 2.929], [5.648, 0.502, 4.263], [0.046, 2.653, 5.072], [1.738, 7.684, 9.474], [6.506, 7.529, 4.906], [1.429, 10.974, 1.907], [4.388, 3.105, 8.33], [2.964, 1.22, 6.59], [9.95, 1.006, 0.523], [10.038, 4.955, 3.845], [3.384, 1.846, 10.87], [5.568, 7.639, 2.767]]}}, "run_times": ["melt and quenches on learned NEPs in LAMMPS, and an anneal on PET-MAD-S 1.6, 6 runs (100 atoms): 5,104 to 5,526 s each on 4 vCPUs (AMD EPYC).", "r²SCAN+rVV10 relaxation in VASP, 6 runs (100 atoms): 279 to 1,098 s each on 16 vCPUs (AMD EPYC, Intel Xeon).", "r²SCAN response to a field in VASP, 3 runs (100 atoms): 1,271 to 2,098 s each on 16 vCPUs (AMD EPYC, Intel Xeon).", "r²SCAN+rVV10 force constants in VASP, 3 runs (100 atoms): 350 to 580 s each on 16 vCPUs (AMD EPYC).", "r²SCAN+rVV10 elastic constants in VASP, 6 runs (100 atoms): 695 to 1,560 s each on 16 vCPUs (AMD EPYC, Intel Xeon).", "HSE06 levels in VASP, 4 runs (100 atoms): 87 to 121 s each on 16 vCPUs (AMD EPYC, Intel Xeon).", "r²SCAN optical spectrum in VASP, 4 runs (100 atoms): 350 to 934 s each on 16 vCPUs (AMD EPYC).", "r²SCAN response to a field in VASP, with no result: 2,939 s on 16 vCPUs (Intel Xeon)."]}